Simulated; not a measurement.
{"material": "amorphous B₄₄N₃₀H₁₈C₈ at 1.921 g/cm³", "family": "covalent amorphous films", "design": {"base": "B", "second": "H", "second_percent": 18, "third": "N", "third_percent": 30, "fourth": "C", "fourth_percent": 8, "packing": 64}, "nominal_atomic_percent": {"B": 44.0, "C": 8.0, "H": 18.0, "N": 30.0}, "method": "One cell of this glass, which learned potentials quenched from the melt and DFT then relaxed. One cell's values scatter about the glass's. Springs hindered gas molecules from forming while it was hot, and where there is Si they also hinder any O from bonding to C or H. The density is an input. So fast a quench leaves far more dangling bonds than a real film has, and the composition may really crystallise or unmix. VASP then calculated the cells in r²SCAN+rVV10 at one k-point, without spin. A cell counts as relaxed if no force is over 0.15 eV/Å. A learned potential proposes how the ions follow a strain or a field, and directions in which it slides are pinned. That can leave one cell's modulus a fifth too high. The moduli are Voigt's averages, an upper bound. Neighbours are counted within 0.4 Å of the sum of their covalent radii but not across four-membered rings, and their means are over the atoms other than hydrogen. The mean bond length averages each kind of bond's median, and leaves out bonds to hydrogen. The formation energy is from the elements' crystals and molecules, whose runs had their own cutoff and k-meshes, with no correction. The electrons' responses are plain r²SCAN's. The spectrum is of independent electrons on a finer mesh, with the empty bands raised by HSE06's shift. The index is at 633 nm, from ε∞ in a finite field, with that spectrum's dispersion. A defect's absorption can pull a cell's index below √ε∞.", "check_against_measurements": {"summary": "Against measurements on deposited films, at their measured densities, this method's mean error, and its root-mean-square error in a change, were: Young's modulus 15% high and 31% (9 cases, and 4 with no value); index 31% high and 76% (10 cases, and 7 with no value); dielectric constant κ 4% low and 23% (13 cases, and 1 with no value). Over amorphous materials of all sorts, they were 1% high and 2% for 50 bond lengths, and 1% high and 13% for 53 coordination numbers. The index did no better than predicting no change. No formation energy or thermal conductivity was compared.", "properties": {"Young's modulus": {"bar": "missed, with an error in a change of 31%, against a bar of 22% and 143% for predicting no change", "least_change_taken_as_resolved": "37%"}, "dielectric constant κ": {"bar": "missed, with an error in a change of 23%, against a bar of 15% and 40% for predicting no change", "least_change_taken_as_resolved": "27%"}, "mean bond length": {"bar": "missed, with an error in a change of 2.7% among films, against a bar of 2% and 22% for predicting no change", "least_change_taken_as_resolved": "4%"}, "mean coordination number": {"bar": "missed, with an error in a change of 13% (15% among films), against a bar of 10% and 69% for predicting no change", "least_change_taken_as_resolved": "17%"}}, "failed": {"refractive index": "an error in a change of 76%, against a bar of 3.5% and 18% for predicting no change"}}, "atoms_in_the_cell": {"B": 49, "C": 9, "H": 20, "N": 33}, "density_g_per_cm3": 1.921, "mean_coordination": 3.264, "mean_bond_length_angstrom": 1.5, "formation_energy_ev_per_atom": -0.562, "pressure_gpa": 1.644, "refractive_index": 2.042, "electronic_dielectric_constant": 3.917, "hse06_gap_between_levels_at_gamma_ev": 2.525, "failures": ["It gave no ions' response. The learned potential, which proposes the ions' moves, kept sliding into other minima.", "It gave no elastic constants. The learned potential, which proposes the ions' moves, kept sliding into other minima."], "structure_from_the_learned_potential": {"cubic_cell_side_angstrom": 9.893, "positions_angstrom": {"B": [[7.403, 4.141, 0.517], [3.106, 3.332, 1.052], [2.41, 5.476, 6.893], [6.932, 9.058, 2.865], [3.411, 8.585, 7.437], [1.118, 1.874, 0.572], [9.292, 3.165, 4.564], [5.152, 4.578, 1.692], [8.071, 7.167, 7.552], [1.167, 3.342, 2.639], [5.002, 6.166, 3.57], [7.645, 7.141, 1.446], [1.428, 7.629, 1.746], [6.645, 4.495, 3.669], [5.241, 2.993, 9.751], [8.527, 4.535, 7.815], [5.509, 8.306, 0.823], [0.949, 1.349, 8.056], [6.914, 2.74, 3.644], [7.083, 3.276, 8.294], [8.723, 9.435, 7.083], [7.325, 4.005, 5.792], [3.169, 1.92, 8.923], [8.912, 7.634, 3.516], [5.875, 7.917, 7.407], [4.765, 1.493, 2.687], [0.216, 6.149, 7.186], [5.155, 1.317, 5.191], [0.63, 6.842, 5.725], [5.434, 8.167, 8.992], [7.62, 1.5, 5.852], [3.053, 6.646, 4.723], [1.343, 4.688, 4.729], [0.629, 0.815, 5.688], [2.851, 0.802, 4.236], [4.355, 7.489, 5.376], [3.165, 8.411, 0.18], [0.199, 6.503, 1.759], [1.273, 8.804, 3.949], [4.332, 7.136, 7.96], [2.999, 1.241, 6.59], [6.595, 6.423, 5.468], [3.327, 9.061, 2.389], [6.514, 0.78, 2.844], [0.057, 4.19, 6.838], [8.814, 9.061, 4.884], [3.004, 4.977, 2.862], [5.328, 1.614, 7.526], [8.867, 1.939, 2.19]], "C": [[0.123, 7.929, 4.66], [8.861, 0.456, 5.892], [3.797, 5.679, 7.624], [1.238, 4.878, 7.554], [1.348, 0.491, 4.342], [0.385, 5.387, 0.719], [9.611, 3.02, 3.042], [1.765, 8.036, 0.358], [9.67, 1.168, 1.058]], "H": [[9.664, 1.302, 8.201], [9.832, 5.886, 9.735], [2.321, 8.761, 7.047], [0.126, 0.193, 1.456], [6.608, 1.486, 9.209], [3.724, 5.116, 8.558], [5.482, 0.933, 1.806], [9.776, 4.436, 0.763], [0.894, 7.335, 7.048], [9.102, 3.972, 2.755], [1.436, 5.268, 0.478], [7.548, 6.564, 0.407], [0.8, 0.821, 3.45], [2.84, 1.044, 2.235], [7.946, 4.592, 1.46], [4.5, 2.532, 2.255], [4.611, 5.205, 7.052], [9.038, 0.825, 0.238], [1.285, 4.674, 8.613], [1.175, 7.754, 9.382]], "N": [[8.039, 3.778, 9.195], [6.884, 7.102, 6.701], [1.83, 2.784, 1.466], [7.087, 5.118, 4.93], [3.875, 1.53, 7.697], [3.577, 6.072, 3.531], [3.51, 0.614, 2.899], [5.49, 6.95, 4.678], [4.14, 8.628, 1.285], [6.09, 1.343, 6.308], [3.859, 2.728, 9.865], [1.842, 4.342, 3.427], [7.89, 2.752, 5.12], [1.95, 5.931, 5.423], [1.774, 1.635, 9.17], [3.696, 1.113, 5.331], [8.834, 6.025, 7.89], [2.116, 8.413, 2.831], [4.564, 8.136, 6.65], [1.533, 1.175, 6.75], [5.933, 3.912, 0.674], [7.948, 8.668, 3.825], [6.656, 8.157, 1.763], [5.793, 5.264, 2.793], [7.517, 1.832, 2.608], [8.567, 8.475, 7.908], [0.272, 3.94, 5.379], [7.109, 4.05, 7.162], [8.791, 6.907, 2.304], [5.691, 1.648, 3.891], [6.067, 2.206, 8.71], [3.878, 8.446, 8.782], [3.697, 4.452, 1.718]]}}, "structure_relaxed_by_dft": {"cubic_cell_side_angstrom": 9.893, "positions_angstrom": {"B": [[7.401, 4.118, 0.502], [3.096, 3.35, 1.004], [2.507, 5.359, 6.935], [6.856, 9.071, 2.888], [3.493, 8.654, 7.492], [1.108, 1.875, 0.563], [9.298, 3.181, 4.525], [5.135, 4.593, 1.64], [8.056, 7.033, 7.465], [1.143, 3.397, 2.584], [4.979, 6.19, 3.513], [7.607, 7.172, 1.466], [1.411, 7.659, 1.788], [6.617, 4.479, 3.634], [5.246, 2.951, 9.75], [8.601, 4.374, 7.833], [5.471, 8.295, 0.849], [0.952, 1.29, 8.077], [6.928, 2.733, 3.626], [7.102, 3.189, 8.305], [8.733, 9.387, 7.058], [7.33, 3.949, 5.756], [3.176, 1.873, 8.931], [8.828, 7.657, 3.547], [5.857, 7.864, 7.449], [4.748, 1.538, 2.698], [0.225, 6.111, 7.121], [5.147, 1.319, 5.182], [0.572, 7.371, 5.973], [5.427, 8.094, 9.04], [7.609, 1.499, 5.828], [3.143, 6.467, 4.769], [1.469, 4.599, 4.748], [0.606, 0.836, 5.693], [2.819, 0.861, 4.228], [4.354, 7.423, 5.42], [3.134, 8.409, 0.216], [0.161, 6.554, 1.783], [1.233, 8.864, 3.939], [4.354, 7.045, 8.113], [2.989, 1.228, 6.59], [6.541, 6.362, 5.477], [3.301, 9.116, 2.398], [6.482, 0.812, 2.8], [0.138, 4.075, 6.86], [8.761, 9.125, 4.864], [2.983, 5.037, 2.771], [5.329, 1.561, 7.522], [8.855, 1.952, 2.167]], "C": [[0.054, 8.015, 4.607], [8.845, 0.478, 5.914], [3.823, 5.604, 7.781], [1.238, 4.905, 7.567], [1.323, 0.549, 4.352], [0.349, 5.445, 0.723], [9.601, 3.046, 3.008], [1.729, 8.067, 0.39], [9.676, 1.165, 1.062]], "H": [[9.67, 1.196, 8.228], [9.774, 5.887, 9.727], [2.468, 9.052, 7.122], [0.192, 0.227, 1.498], [6.571, 1.404, 9.227], [3.684, 5.097, 8.744], [5.468, 0.925, 1.815], [9.768, 4.478, 0.82], [1.455, 8.035, 6.426], [9.034, 3.968, 2.723], [1.407, 5.33, 0.491], [7.549, 6.653, 0.39], [0.758, 0.862, 3.462], [2.805, 1.135, 2.233], [7.915, 4.666, 1.409], [4.518, 2.581, 2.247], [4.691, 5.109, 7.306], [9.062, 0.766, 0.247], [1.177, 4.798, 8.642], [1.159, 7.733, 9.416]], "N": [[8.063, 3.696, 9.214], [6.814, 6.998, 6.735], [1.814, 2.81, 1.424], [7.038, 5.069, 4.927], [3.878, 1.492, 7.698], [3.552, 6.149, 3.419], [3.473, 0.692, 2.89], [5.472, 6.925, 4.672], [4.12, 8.677, 1.317], [6.089, 1.338, 6.293], [3.869, 2.673, 9.873], [1.838, 4.376, 3.361], [7.871, 2.729, 5.022], [2.331, 5.534, 5.483], [1.78, 1.588, 9.181], [3.684, 1.128, 5.325], [8.854, 5.88, 7.736], [2.086, 8.479, 2.844], [4.568, 8.101, 6.684], [1.514, 1.177, 6.76], [5.931, 3.896, 0.643], [7.831, 8.673, 3.881], [6.592, 8.157, 1.798], [5.772, 5.252, 2.765], [7.503, 1.844, 2.545], [8.603, 8.339, 7.771], [0.322, 3.879, 5.39], [7.203, 3.895, 7.139], [8.746, 6.936, 2.329], [5.677, 1.653, 3.886], [6.068, 2.144, 8.716], [3.873, 8.384, 8.828], [3.679, 4.494, 1.625]]}}, "run_times": ["melt and quenches on learned NEPs in LAMMPS, and an anneal on PET-MAD-S 1.6, 6 runs (111 to 115 atoms): 7,809 to 10,138 s each on 4 vCPUs (AMD EPYC).", "r²SCAN+rVV10 relaxation in VASP, 5 runs (111 to 115 atoms): 459 to 1,167 s each on 16 vCPUs (AMD EPYC, Intel Xeon).", "r²SCAN response to a field in VASP, 4 runs (111 to 115 atoms): 793 to 1,518 s each on 16 vCPUs (AMD EPYC).", "r²SCAN+rVV10 force constants in VASP, 3 runs (111 to 115 atoms): 407 to 998 s each on 16 vCPUs (AMD EPYC).", "r²SCAN+rVV10 elastic constants in VASP, 4 runs (111 to 115 atoms): 673 to 1,652 s each on 16 vCPUs (AMD EPYC, Intel Xeon).", "HSE06 levels in VASP, 4 runs (111 to 115 atoms): 86 to 108 s each on 16 vCPUs (AMD EPYC, Intel Xeon).", "r²SCAN optical spectrum in VASP, 4 runs (111 to 115 atoms): 226 to 441 s each on 16 vCPUs (AMD EPYC).", "r²SCAN+rVV10 force constants in VASP, with no result: 420 s on 16 vCPUs (AMD EPYC).", "r²SCAN+rVV10 elastic constants in VASP, with no result: 457 s on 16 vCPUs (Intel Xeon).", "r²SCAN response to a field in VASP (again, by damped steps, as the Born charges had missed their sum rule) (111 atoms): 1,171 s on 16 vCPUs (AMD EPYC)."]}